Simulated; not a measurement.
{"material": "amorphous SiO₂/largely crystalline HfO₂ with an oxide layer of 50% Al and 50% P", "family": "dipole layers between amorphous silica and largely crystalline hafnia", "design": {"dopant": "P", "codopant": "Al", "share": 50}, "added_cations_1e14_per_cm2": {"Al": 3.63, "P": 3.63}, "method": "Learned potentials made this structure. NEP89 quenched the two films, and PET-MAD relaxed them, and then, with every mass set to 25 u, melted the middle of the stack at 5000 K, held it at 3200 K for 4.5 ps, cooled it to 1400 K in 9 ps and then to 100 K, and relaxed it. r²SCAN at 500 eV (PAW, Γ point, dipole correction) then relaxed it for up to 12 steps, towards 0.12 eV/Å. Atoms tagged 0 stayed where the potentials put them, and those tagged 2 moved as one body. The undoped stacks' and crystalline oxides' values were calculated beforehand in the DFT code, with the same PAW files. A threshold shift is the vacuum step of a blank, which is the same stack with a layer of HfO₂, less this stack's. In trials with P alone, no chain of bonds joined the silica to the hafnia in 3 of 16 cells. The shift of such a cell is that of two separate faces with the oxide between them, and not of a bonded gate stack.", "check_against_measurements": "This method missed its check: for six elements, differences between mean shifts were 0.32 V off, where 0.25 was allowed and predicting no change gives 0.44. That supports a large change's direction, and not its size. The other quantities are unchecked. Measured with Al alone, in other stacks: +40 mV for each 10¹⁴/cm² (Suarez-Segovia et al., IEEE Electron Device Letters), and +0.12 V for 0.56 nm of its oxide (Zheng et al., IEEE Transactions on Electron Devices, 2022). No measured shift was compared for P.", "limits": "There is no silicon channel, gate metal or fixed charge, and the layer was put at the interface by hand. The potentials have no explicit long-range electrostatics. PET-MAD's energies favour large dipoles more than r²SCAN's do, so it probably exaggerates differences between layers. The slab's free faces can set its gap. The melt's height is fixed by an assumed volume for each oxide, which the added thickness mostly repeats.", "note": "This is one small glass. Its step scatters from glass to glass by 0.6 to 1.2 V, depending on the layer, so only the mean of many is a prediction. A state's shares are as the DFT code divides it among the atoms, and another division would give other shares.", "zero_of_the_shifts": "The blank only adds HfO₂ to HfO₂, which should shift nothing, yet its vacuum step lies 0.26 ± 0.05 V from that of the stack with no layer, for an unknown cause. So the zero of these shifts is unsure by about that much, and those from the blank were mostly more negative than the measured ones. This layer's mean shift is negative from the blank and positive from the stack with no layer, so the calculation doesn't show which way it moves a threshold.", "threshold_shift_of_all_cells_V": {"mean": -0.025, "standard_error": 0.11, "cells": 124, "mean_from_the_stack_with_no_layer": 0.246}, "r2SCAN": {"vacuum_step_hafnia_less_silica_eV": -0.591, "slab_gap_eV": 4.281, "highest_filled_state_shares": {"O": 0.95, "Si": 0.0, "Hf": 0.04, "P": 0.0, "Al": 0.0}, "lowest_empty_state_shares": {"O": 0.38, "Si": 0.0, "Hf": 0.61, "P": 0.0, "Al": 0.0}, "threshold_shift_V": -1.337, "largest_force_left_eV_per_angstrom": 0.111, "dopants": {"Al": {"effective_coordination_number": 4.04, "oxygen_bond_angstrom": 1.791, "share_of_its_oxygens_on_Si": 0.38, "share_of_its_oxygens_on_Hf": 0.44}, "P": {"effective_coordination_number": 3.98, "oxygen_bond_angstrom": 1.532, "share_of_its_oxygens_on_Si": 0.12, "share_of_its_oxygens_on_Hf": 0.62}}, "Si_O_Si_bridges": 44, "oxygens_on_one_Si": 8, "O_O_bonds": 0}, "structure_from_the_learned_potentials": {"cell_angstrom": [10.5, 10.5, 29.0], "elements": "O O O O Si O O Si Si Si O O Si O O O O Si Si O O O O O Si Si O Si O O O O O Si Si Si O Si Si Si Si O O O O O O Si O O O O O O O O O O Si Si Si O O Si O O Si O O O Si O O O O O Hf O O Hf O O O O Hf O O O O O O O Hf O Hf O Hf O O Hf O O Hf Hf Hf Hf O Hf Hf O O Hf O O Hf O O O O O O Hf Hf O Hf O O O O O Hf Hf Hf O O Hf O Hf O O Hf O O O O O O P O Al P O O O O O P O Al O O Al Al O O O P O", "tags": "101101000001100010010001011001010111111110001101100101011110111010010001211112222122122111112211122211121112211212122121211121121212222212211222111111111111111111111111", "positions_angstrom": [[2.478, 6.228, 10.134], [8.428, 9.501, 7.207], [1.287, 2.623, 9.354], [10.059, 5.256, 13.222], [6.46, 1.243, 5.73], [8.886, 8.716, 11.707], [7.334, 5.438, 5.448], [0.918, 10.482, 6.245], [5.293, 10.36, 7.975], [8.407, 6.592, 5.906], [3.147, 2.494, 5.814], [1.882, 6.281, 12.758], [7.873, 9.42, 10.682], [2.041, 4.934, 5.784], [6.105, 4.55, 7.697], [6.341, 0.931, 7.323], [5.111, 10.473, 9.55], [0.314, 2.493, 8.057], [7.405, 8.448, 7.902], [3.111, 8.064, 8.484], [0.814, 1.424, 6.967], [8.409, 8.034, 5.075], [5.873, 8.886, 7.514], [4.796, 5.76, 9.305], [0.693, 5.272, 6.651], [4.982, 9.549, 10.867], [5.432, 2.225, 12.401], [3.574, 0.929, 5.859], [9.287, 2.164, 8.45], [5.07, 3.208, 10.011], [3.861, 0.274, 7.334], [3.872, 10.37, 11.836], [2.281, 0.068, 5.347], [1.73, 8.924, 8.781], [3.79, 6.979, 9.572], [0.728, 5.338, 12.127], [7.869, 9.328, 14.011], [0.997, 6.452, 9.51], [8.738, 1.886, 10.009], [8.573, 8.124, 13.169], [2.197, 10.406, 11.496], [7.872, 6.982, 7.398], [10.147, 10.115, 5.296], [5.003, 0.852, 5.061], [6.465, 9.58, 11.473], [0.625, 8.022, 9.552], [0.218, 3.897, 7.316], [6.096, 3.204, 11.32], [1.936, 1.475, 11.666], [9.927, 5.966, 5.88], [1.153, 6.205, 7.879], [7.548, 6.838, 13.112], [7.592, 0.254, 5.07], [1.452, 9.588, 12.622], [3.555, 4.084, 7.824], [7.475, 2.722, 10.584], [4.466, 8.06, 10.605], [6.318, 4.694, 11.979], [1.0, 2.585, 10.962], [6.264, 4.364, 6.066], [6.184, 5.895, 13.074], [2.081, 10.048, 9.922], [0.076, 5.729, 10.627], [4.898, 4.13, 8.738], [9.935, 2.183, 11.067], [6.743, 2.852, 5.616], [3.355, 4.049, 6.199], [1.381, 3.883, 11.8], [0.94, 9.397, 7.449], [4.732, 4.597, 5.51], [8.635, 9.6, 5.598], [7.574, 8.405, 9.484], [4.566, 9.444, 22.124], [3.638, 2.628, 18.327], [3.201, 7.78, 20.31], [1.034, 6.487, 16.055], [9.108, 2.41, 19.808], [7.335, 0.698, 23.884], [2.037, 9.442, 21.918], [0.795, 2.444, 23.506], [7.334, 7.7, 23.895], [6.034, 5.126, 14.571], [7.334, 4.193, 23.89], [4.891, 4.198, 23.932], [7.577, 1.166, 17.087], [4.891, 7.692, 23.935], [4.57, 2.446, 22.119], [8.512, 7.616, 20.352], [5.795, 4.56, 19.356], [8.586, 4.283, 20.36], [3.375, 4.315, 20.261], [7.054, 0.813, 15.158], [6.04, 2.445, 23.513], [9.813, 9.444, 22.127], [2.6, 7.299, 16.814], [8.636, 0.475, 20.34], [5.331, 1.553, 19.399], [4.893, 0.697, 23.935], [7.286, 5.953, 21.935], [6.038, 9.444, 23.516], [10.058, 7.951, 13.854], [0.414, 1.674, 19.656], [9.944, 6.112, 15.033], [0.789, 5.945, 23.509], [2.026, 2.684, 19.769], [2.32, 9.354, 19.424], [5.76, 10.292, 19.889], [3.452, 7.694, 22.404], [6.034, 5.945, 23.516], [1.535, 7.555, 18.517], [5.429, 1.006, 17.443], [8.699, 7.696, 22.417], [0.948, 4.377, 19.519], [7.284, 9.446, 21.931], [7.282, 5.776, 19.778], [4.569, 5.947, 22.116], [10.147, 4.198, 23.937], [7.226, 1.998, 18.94], [2.088, 7.698, 23.882], [3.264, 5.762, 18.055], [9.815, 5.948, 22.123], [2.089, 5.959, 19.759], [3.556, 0.88, 16.699], [7.981, 5.335, 17.81], [3.455, 4.196, 22.401], [7.694, 9.643, 17.785], [2.618, 8.108, 14.711], [2.041, 2.447, 21.918], [3.211, 0.729, 20.1], [2.088, 4.192, 23.875], [7.05, 7.809, 16.985], [3.456, 0.695, 22.401], [8.702, 4.197, 22.416], [10.148, 0.696, 23.935], [9.817, 2.448, 22.123], [0.793, 9.442, 23.508], [3.214, 9.463, 17.528], [8.705, 0.696, 22.413], [2.088, 0.693, 23.872], [3.593, 5.714, 15.142], [7.515, 9.313, 19.819], [2.038, 5.951, 21.922], [10.146, 7.693, 23.939], [7.29, 2.45, 21.929], [9.58, 0.806, 16.801], [0.61, 9.908, 18.255], [0.733, 9.802, 15.689], [8.492, 4.069, 17.078], [9.36, 4.446, 15.887], [4.552, 1.015, 13.265], [6.607, 9.956, 14.642], [5.511, 10.113, 13.64], [7.402, 3.15, 16.532], [4.841, 6.76, 12.974], [6.062, 9.067, 15.743], [3.708, 1.172, 14.791], [5.006, 5.393, 15.717], [6.534, 7.503, 18.89], [1.102, 8.911, 14.187], [4.917, 4.217, 16.648], [1.571, 1.29, 16.955], [3.24, 6.766, 13.693], [4.342, 4.37, 18.405], [8.395, 0.31, 10.096], [8.473, 7.168, 15.854], [5.37, 6.685, 16.458], [0.465, 0.185, 16.947], [9.374, 3.211, 17.985]]}, "structure_after_r2SCAN": {"cell_angstrom": [10.5, 10.5, 29.0], "elements": "O O O O Si O O Si Si Si O O Si O O O O Si Si O O O O O Si Si O Si O O O O O Si Si Si O Si Si Si Si O O O O O O Si O O O O O O O O O O Si Si Si O O Si O O Si O O O Si O O O O O Hf O O Hf O O O O Hf O O O O O O O Hf O Hf O Hf O O Hf O O Hf Hf Hf Hf O Hf Hf O O Hf O O Hf O O O O O O Hf Hf O Hf O O O O O Hf Hf Hf O O Hf O Hf O O Hf O O O O O O P O Al P O O O O O P O Al O O Al Al O O O P O", "tags": "101101000001100010010001011001010111111110001101100101011110111010010001211112222122122111112211122211121112211212122121211121121212222212211222111111111111111111111111", "positions_angstrom": [[2.521, 6.269, 10.146], [8.428, 9.501, 7.207], [1.307, 2.474, 9.341], [10.155, 4.907, 13.119], [6.46, 1.243, 5.73], [8.94, 8.486, 11.665], [7.334, 5.438, 5.448], [0.918, 10.482, 6.245], [5.293, 10.36, 7.975], [8.407, 6.592, 5.906], [3.147, 2.494, 5.814], [1.918, 6.112, 12.714], [8.01, 9.342, 10.676], [2.041, 4.934, 5.784], [6.105, 4.55, 7.697], [6.341, 0.931, 7.323], [5.126, 10.491, 9.542], [0.314, 2.493, 8.057], [7.405, 8.448, 7.902], [3.137, 8.043, 8.466], [0.814, 1.424, 6.967], [8.409, 8.034, 5.075], [5.873, 8.886, 7.514], [4.812, 5.731, 9.329], [0.693, 5.272, 6.651], [5.079, 9.549, 10.848], [5.431, 1.977, 12.358], [3.574, 0.929, 5.859], [9.287, 2.164, 8.45], [5.053, 3.123, 9.954], [3.861, 0.274, 7.334], [3.901, 10.303, 11.796], [2.281, 0.068, 5.347], [1.738, 8.885, 8.766], [3.843, 6.987, 9.567], [0.822, 5.131, 12.048], [7.861, 8.875, 13.944], [1.035, 6.424, 9.512], [8.799, 1.766, 9.99], [8.676, 7.765, 13.076], [2.216, 10.218, 11.518], [7.872, 6.982, 7.398], [10.147, 10.115, 5.296], [5.003, 0.852, 5.061], [6.594, 9.684, 11.391], [0.624, 7.983, 9.538], [0.218, 3.897, 7.316], [6.083, 2.924, 11.24], [1.75, 1.234, 11.736], [9.927, 5.966, 5.88], [1.153, 6.205, 7.879], [7.68, 6.471, 12.952], [7.592, 0.254, 5.07], [1.62, 9.239, 12.607], [3.555, 4.084, 7.824], [7.392, 2.353, 10.473], [4.595, 8.049, 10.568], [6.452, 4.377, 11.87], [1.017, 2.435, 10.949], [6.264, 4.364, 6.066], [6.314, 5.557, 12.964], [2.114, 9.968, 9.921], [0.153, 5.602, 10.585], [4.898, 4.13, 8.738], [9.911, 2.277, 11.05], [6.743, 2.852, 5.616], [3.355, 4.049, 6.199], [1.572, 3.737, 11.681], [0.94, 9.397, 7.449], [4.732, 4.597, 5.51], [8.635, 9.6, 5.598], [7.586, 8.379, 9.474], [4.738, 8.689, 21.931], [3.842, 1.957, 18.112], [3.378, 7.029, 20.132], [1.144, 6.136, 15.858], [9.347, 1.694, 19.624], [7.506, -0.057, 23.69], [2.208, 8.688, 21.724], [0.966, 1.69, 23.313], [7.506, 6.945, 23.702], [6.194, 4.787, 14.46], [7.506, 3.438, 23.697], [5.063, 3.444, 23.739], [7.712, 0.556, 16.948], [5.063, 6.938, 23.742], [4.742, 1.692, 21.926], [8.678, 6.888, 20.153], [5.971, 3.866, 19.154], [8.75, 3.545, 20.18], [3.552, 3.567, 20.054], [7.008, 0.33, 15.051], [6.211, 1.69, 23.319], [9.985, 8.689, 21.934], [2.789, 6.732, 16.724], [8.814, -0.253, 20.138], [5.567, 0.954, 19.354], [5.064, -0.058, 23.742], [7.457, 5.198, 21.741], [6.21, 8.689, 23.322], [10.132, 7.572, 13.788], [0.618, 0.868, 19.577], [10.016, 5.67, 14.959], [0.961, 5.19, 23.315], [2.201, 1.921, 19.552], [2.428, 8.626, 19.353], [6.006, 9.711, 19.833], [3.623, 6.94, 22.21], [6.206, 5.191, 23.322], [1.658, 6.835, 18.422], [5.608, 0.332, 17.405], [8.87, 6.942, 22.224], [1.095, 3.6, 19.395], [7.456, 8.691, 21.737], [7.487, 5.065, 19.576], [4.74, 5.192, 21.922], [10.318, 3.444, 23.744], [7.442, 1.378, 18.771], [2.26, 6.943, 23.688], [3.356, 5.045, 17.872], [9.986, 5.193, 21.929], [2.22, 5.21, 19.584], [3.733, 0.252, 16.686], [8.238, 4.631, 17.688], [3.626, 3.441, 22.207], [7.763, 9.012, 17.6], [2.856, 7.66, 14.667], [2.213, 1.692, 21.724], [3.409, 0.013, 19.911], [2.26, 3.437, 23.682], [7.01, 7.284, 16.814], [3.628, -0.06, 22.208], [8.874, 3.442, 22.222], [10.319, -0.059, 23.742], [9.989, 1.694, 21.93], [0.965, 8.688, 23.314], [3.365, 8.744, 17.472], [8.876, -0.059, 22.219], [2.259, -0.062, 23.678], [3.677, 5.069, 14.866], [7.692, 8.612, 19.646], [2.21, 5.196, 21.729], [10.317, 6.938, 23.746], [7.462, 1.696, 21.736], [9.727, 0.138, 16.767], [0.726, 9.145, 18.141], [0.948, 9.298, 15.589], [8.788, 3.416, 16.914], [9.675, 3.904, 15.775], [4.654, 0.736, 13.287], [6.568, 9.48, 14.52], [5.481, 9.691, 13.506], [7.701, 2.526, 16.315], [4.957, 6.392, 12.838], [5.998, 8.561, 15.582], [3.868, 0.806, 14.838], [5.064, 4.88, 15.536], [6.672, 6.824, 18.706], [1.293, 8.383, 14.104], [5.114, 3.694, 16.451], [1.736, 0.642, 17.064], [3.382, 6.353, 13.595], [4.5, 3.708, 18.22], [8.743, 0.151, 10.12], [8.438, 6.592, 15.734], [5.222, 6.217, 16.312], [0.625, -0.462, 16.909], [9.644, 2.524, 17.811]]}, "run_times": ["melt and quench of 2 cells with the learned potential PET-MAD, 64 runs (168 atoms): 2,604 to 7,128 s each on 4 vCPUs (AMD EPYC, Intel Xeon).", "r²SCAN relaxation, 127 runs (168 atoms): 114 to 1,436 s each on 16 vCPUs (AMD EPYC, Intel Xeon).", "HSE06 single point, 4 runs (168 atoms): 409 to 771 s each on 16 vCPUs (AMD EPYC, Intel Xeon)."]}